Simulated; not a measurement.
{"formula": "Ti2IrAu2", "space_group": "Cmmm", "property": "plasma frequency and Fermi velocity", "method": {"name": "r²SCAN", "program": "The DFT code and BoltzTraP2 26.3.1", "known_error": "In our tests on 28 metals, its plasma frequencies missed the measured ones by 13% in the median and were mostly too high, most of all in the magnets Fe and FeSn, at 1.7 and 2.6 times the measured."}, "notes": ["BoltzTraP2 interpolated the bands from 260 irreducible k-points. The sums over the Fermi surface are at 300 K, without spin–orbit coupling. The plasma frequency is Drude's, unscreened. All electrons are taken to have one mean free path λ, which isn't calculated. Correlations that make electrons heavier are left out.", "These are the figures of the magnetic order that is given, and can change much with that order.", "The remaining notes are on the crystal's structure and ground state.", "r²SCAN can give a metal moments that are too large, or that the real one lacks, and can choose the wrong order."], "structure": {"cell": {"a": 2.895, "b": 19.839, "c": 2.891}, "sites": [["Ti", "4i", 0, 0.0882, 0], ["Ir", "2c", 0.5, 0, 0.5], ["Au", "4j", 0, 0.3128, 0.5]], "relaxed_in": "r²SCAN", "starting_structure": "a calculated one from the Alexandria database"}, "values": {"plasma_frequency_eV": 4.39, "rms_fermi_velocity_1e5_m_per_s": 4.24, "resistivity_times_mean_free_path_1e-16_ohm_m2": 12.1, "lowest_plasma_frequency_eV": 3.03, "highest_plasma_frequency_eV": 5.26, "resistivity_times_mean_free_path_along_best_axis_1e-16_ohm_m2": 8.82, "resistivity_times_mean_free_path_along_worst_axis_1e-16_ohm_m2": 24.3}, "ground_state": {"method": "r²SCAN", "program": "dft", "energy_above_hull_meV_per_atom": 93, "magnetic_order": "antiferromagnetic"}, "notes_on_the_results": {"notes": ["The plasma frequency is 5.26 eV along a, 4.59 along c and 3.03 along b, with a root mean square of 4.39. On their own k-mesh, these sums have 0.68 states per eV and atom at the Fermi level.", "The resistivity times λ is 8.82 × 10⁻¹⁶ Ω m² along a, 10.8 along c and 24.3 along b, with a harmonic mean of 12.1."]}, "run_times": {"this_property": ["r²SCAN single point with band energies, 3 runs (10 atoms, 560 k-points, spin-polarised): from 44 s (bands at 105 k-points) to 56 s (bands at 320 k-points) on 16 vCPUs, summing to 2.5 min.", "BoltzTraP2, band interpolation and Boltzmann transport, 2 runs (10 atoms, 20 bands): 7 s (105 irreducible k-points) and 11 s (260 irreducible k-points) on 4 vCPUs (AMD EPYC).", "Together these used 42 vCPU-minutes."]}}